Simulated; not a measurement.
{"formula": "Cs4BrCl3", "space_group": "Cmmm", "property": "Bader charges", "method": {"name": "r²SCAN+rVV10, with Bader's analysis of the density", "program": "our DFT code", "known_error": "In our tests on over 100 crystals, our DFT code's and VASP's mean charges of an element differed by 0.01 e in the median, and by about 0.3 e at most, in perchlorates, where our DFT code's match a calculation with all the electrons."}, "notes": ["A Bader charge is not an oxidation state: in a salt it's usually smaller, and in an alloy it also counts how the atoms share the space.", "Our own script averages the atoms' charges, and gives any maximum of the density on a bond between two like atoms of a non-metal or metalloid to those atoms.", "The remaining notes are on the crystal's structure and ground state.", "The gap of a halide in r²SCAN+rVV10 is typically 25 to 35% too narrow, by our tests."], "values": {"mean_charges_e": {"Cs": 0.85, "Br": -0.83, "Cl": -0.86}, "mean_basin_volumes_Å3": {"Cs": 40.2, "Br": 46.9, "Cl": 40.2}}, "structure": {"cell": {"a": 9.9, "b": 14, "c": 4.949}, "sites": [["Cs", "4g", 0.2416, 0, 0], ["Cs", "4j", 0, 0.2459, 0.5], ["Br", "2c", 0.5, 0, 0.5], ["Cl", "2d", 0, 0, 0.5], ["Cl", "4e", 0.25, 0.25, 0]], "relaxed_in": "r²SCAN+rVV10", "starting_structure": "a calculated one from the Alexandria database"}, "ground_state": {"method": "r²SCAN+rVV10", "program": "our DFT code", "energy_above_hull_meV_per_atom": 43, "magnetic_order": "none"}, "notes_on_the_results": {"notes": ["The basins leave out 4% of the cell, where the density is under 0.001 electrons per bohr³."]}, "run_times": {"this_property": ["Our DFT code, r²SCAN+rVV10 single point with Bader charges (8 atoms, 120 k-points): 24 s on 4 vCPUs (Intel Xeon)."]}}